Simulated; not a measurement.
{"property": "XPS core-level shifts at a defect", "host": "β-Ga₂O₃", "formula": "Ga2O3", "space_group": "C2/m", "defect": "In on a site of Ga next to Si on a site of Ga", "symbol": "In_Ga–Si_Ga(+1)", "charge": 1, "series": ["Core-level shifts of In in β-Ga₂O₃", "Core-level shifts of Si in β-Ga₂O₃", "Core-level shifts of the host's atoms around a guest on a site of Ga next to Si on a site of Ga in β-Ga₂O₃"], "method": "Every value is calculated by DFT, and not measured, in the plane-wave PAW program VASP 6.6.1. The cell has 170 sites, on a lattice from r²SCAN in our DFT code, with one mean-value k-point, a cutoff of 410 eV, a finer grid for the density than usual and the PAW files Ga_d_GW, In_d, O and Si_GW. The start is the lowest state of this charge in an earlier search of many sites, shapes and spins, in r²SCAN and HSE06. Its relaxation is in the meta-GGA r²SCAN, as a closed shell. That state's bonds, charges and core levels are used to choose at most three atoms, within 5.5 Å of the defect. On that structure, r²SCAN, the screened hybrid HSE06 and the GGA PBEsol give each one's binding energy as the difference of two total energies (ΔSCF), without and with a whole core hole. Its electron leaves the cell, the valence electrons relax, and the atoms and the other core electrons are held. The hole has no spin, and there is no spin–orbit coupling. Such an energy holds a constant of the PAW file, so only its shift is given, from a reference in the same supercell. Our own code aligns each cell with the perfect one by its far atoms' core levels, and takes out the potential of a charged defect's images, as Kumagai and Oba's point charges (Phys. Rev. B 89, 195205) in the crystal's calculated static permittivity. Bader charges are from critic2, with the smooth valence density summed in the whole density's basins, so they can differ from all-electron ones. The warm-ups start from neutral atoms' density, which in a charged cell draws a harmless warning from VASP's mixer (BRMIX).", "definitions": "A positive shift is to a higher binding energy. It's that between two peaks of one sample, with one Fermi level, in the limit of few defects. A defect that moves the Fermi level also moves all the peaks together, which isn't counted. A charged defect's own potential is counted, with no screening by free carriers or by a nearby defect of the other sign. The initial-state part is from the Kohn–Sham core level in the ground state, and the screening part is the rest, which is negative where the electrons screen the hole better than at the reference. The final state is the one that an SCF with a closed shell reached, and there are no satellites, widths or intensities. Few atoms lie beside a dilute defect, so a shift doesn't show that its peak could be seen. A small v is a vacancy.", "lab_check": "This method missed its lab check, whose mark was a mean miss of 25%. On 36 shifts of a host's atom with one or two known bonds changed, r²SCAN's mean miss was 0.63 eV, or 56% of the measured shifts' mean size (59% in HSE06 and 52% in PBEsol). Of the 34 that were measured at 0.3 eV or more, it gave 33 the right sign and 1 almost no shift, but it gave the smaller shift of Si–H in silicon the wrong sign. All are lines of O, C, Si, Ge or As, so no metal's line was checked, and none was measured at a lone defect in a bulk crystal. They are of the same bond at a surface, at an interface or in a film, where its strain, screening and charge differ. Our shift was too large in 13 of the 14 where our defect was charged (mostly O–H), and too small in 15 of the 22 where it was neutral. On 6 shifts between two forms of a guest, mostly in heavily doped or implanted samples, r²SCAN's mean miss was 2.55 eV (89%), with every sign right. Most of that miss is from two shifts in SiO₂ between forms of opposite charge, which it made about 2.5 times too large.", "known_error": "In our tests in r²SCAN, a cell about twice as large moved 35 shifts at 16 charged defects by a mean 0.02 eV (1.5% of their mean size) and at most 0.08, and 12 shifts at 6 neutral ones by a mean 0.04 eV (6%) and at most 0.15, at a deep defect in silicon. A cutoff of 600 eV with harder PAW files for the light elements moved 20 shifts by a mean 0.01 eV (0.7%). Like atoms' core levels in the perfect cells differ by up to 0.04 eV, and mostly by under 0.01, so a shift of under 0.1 eV means little. Searching 61 defects again, with three times the random moves, found a lower state at 7 of their 183 stable charges (4%).", "notes": ["In our tests on a few gas molecules, the frozen core of this PAW file for Si made Si 2p shifts about 10% larger than all-electron ΔSCF's in PySCF with bonds to F or Cl, and about 20% with bonds to O."], "lines": [{"line": "In 3d", "atom": "In1", "which": "the defect's own In", "neighbours_in_r²SCAN": "6 O at 2.08 to 2.19 Å", "Bader_charge_in_r²SCAN_e": 1.98, "against": "the line of In_Ga(0) in the same crystal", "shift_eV": {"r²SCAN": 0.5, "HSE06": 0.5, "PBEsol": 0.48}, "agreement_between_methods": "The three methods agree on the sign. They span 0.02 eV, or 4% of their mean size.", "parts_in_r²SCAN_eV": {"initial_state": 0.49, "screening": 0.01}, "alignment_and_images_included_in_r²SCAN_eV": 0.29, "reference_sites_in_r²SCAN": [{"neighbours": "6 O at 2.07 to 2.20 Å", "Bader_charge_e": 1.97}]}, {"line": "Si 2p", "atom": "Si2", "which": "the defect's own Si", "neighbours_in_r²SCAN": "4 O at 1.64 to 1.66 Å", "Bader_charge_in_r²SCAN_e": 3.21, "against": "the line of Si_Ga(+1) in the same crystal", "shift_eV": {"r²SCAN": 0.0, "HSE06": 0.0, "PBEsol": -0.01}, "agreement_between_methods": "The three methods agree that it's within 0.1 eV of zero. They span 0.01 eV.", "parts_in_r²SCAN_eV": {"initial_state": -0.01, "screening": 0.01}, "alignment_and_images_included_in_r²SCAN_eV": 0.07, "reference_sites_in_r²SCAN": [{"neighbours": "4 O at 1.65 to 1.66 Å", "Bader_charge_e": 3.2}]}, {"line": "O 1s", "atom": "O3", "which": "the O whose bonds the defect changes most, or one of several such, which is on or near a site of its own, 1.6 Å from the nearest part of the defect", "neighbours_in_r²SCAN": "1 Si at 1.64 Å, 1 Ga at 1.88 Å and 1 In at 2.16 Å", "Bader_charge_in_r²SCAN_e": -1.48, "against": "the line of O on the same kind of site in the perfect crystal", "shift_eV": {"r²SCAN": 1.16, "HSE06": 1.17, "PBEsol": 1.07}, "shift_from_the_mean_line_of_all_its_sites_eV": {"r²SCAN": 1.28, "HSE06": 1.3, "PBEsol": 1.18}, "agreement_between_methods": "The three methods agree on the sign. They span 0.10 eV, or 9% of their mean size.", "parts_in_r²SCAN_eV": {"initial_state": 0.86, "screening": 0.3}, "alignment_and_images_included_in_r²SCAN_eV": 0.37, "reference_sites_in_r²SCAN": [{"share": 0.33, "neighbours": "4 Ga at 1.87 to 2.08 Å", "Bader_charge_e": -1.31, "shift_from_the_mean_eV": 0.1}, {"is_this_atom's": true, "share": 0.33, "neighbours": "3 Ga at 1.84 to 1.94 Å", "Bader_charge_e": -1.3, "shift_from_the_mean_eV": 0.12}, {"share": 0.33, "neighbours": "3 Ga at 1.84 to 1.94 Å", "Bader_charge_e": -1.3, "shift_from_the_mean_eV": -0.22}]}], "structure_in_r²SCAN": {"shape": "One In lies on a 6-fold site of Ga, with 6 O at 2.08 to 2.19 Å. One Si lies on a 4-fold site of Ga, with 4 O at 1.64 to 1.66 Å. Those two atoms are 3.38 Å apart. The site of Ga that holds In is of kind 2 of 2, which has 6 O at 1.94 to 2.07 Å in the perfect crystal. The site of Ga that holds Si is of kind 1 of 2, which has 4 O at 1.84 to 1.87 Å in the perfect crystal.", "largest_force_eV_per_Å": 0.03, "triplet_above_the_closed_shell_at_this_structure_and_k_point_eV": 3.61, "nearest_and_most_shifted_atoms": {"columns": "atom, x, y and z (Å from the defect's middle), Bader charge (e), and initial-state shift (eV; Ga 2p, In 3d, O 1s and Si 2p) from its own site in the perfect crystal, or for one of the defect's own atoms from its reference", "rows": ["In1 1.474 -0.767 0.314 +1.98 +0.49", "Si2 -1.474 0.767 -0.314 +3.21 -0.01", "O3 -0.643 -0.625 -0.072 -1.48 +0.86", "O4 -1.877 0.765 -1.909 -1.50 +0.74", "O5 -0.538 2.102 -0.039 -1.48 +0.85", "O6 -2.663 0.775 0.840 -1.51 +0.43", "O7 1.853 -2.426 -0.883 -1.29 +0.23", "O8 1.889 0.891 -0.887 -1.29 +0.26", "O9 3.488 -0.769 1.088 -1.31 +0.18", "O10 1.326 -2.374 1.782 -1.30 +0.29", "O11 1.333 0.846 1.783 -1.30 +0.35", "Ga12 -1.439 3.751 -0.278 +1.92 +0.53", "Ga13 -1.492 -2.292 -0.300 +1.92 +0.57", "Ga14 1.516 2.295 0.364 +2.00 +0.46", "Ga15 1.483 -3.864 0.351 +2.00 +0.20", "Ga16 3.234 -2.306 2.454 +2.00 +0.22", "Ga17 -1.518 -0.792 -3.220 +2.00 +0.52", "O18 0.379 -0.770 -2.819 -1.30 +0.47", "Ga19 -2.893 -0.817 2.447 +2.00 +0.48"]}, "references": {"In_Ga(0)": "One In lies on a 6-fold site of Ga, with 6 O at 2.07 to 2.20 Å. The site of Ga that holds In is of kind 2 of 2, which has 6 O at 1.94 to 2.07 Å in the perfect crystal.", "Si_Ga(+1)": "One Si lies on a 4-fold site of Ga, with 4 O at 1.65 to 1.66 Å. The site of Ga that holds Si is of kind 1 of 2, which has 4 O at 1.84 to 1.87 Å in the perfect crystal."}, "primitive_cell_Å": ["0.0000 3.0398 0.0000", "-1.3888 0.0000 5.6410", "6.1283 -1.5199 0.0022"], "supercell_matrix": [[-2, -2, -1], [-4, 1, 0], [1, -1, -2]], "nearest_image_Å": 12.6}, "run_times": ["r²SCAN relaxation in VASP, with core levels and a triplet's single point, 3 runs (170 atoms): 1,558 to 1,905 s each on 16 vCPUs (AMD EPYC, Intel Xeon).", "r²SCAN relaxation of the perfect cell in VASP, with core levels (170 atoms): 1,010 s on 16 vCPUs (AMD EPYC).", "r²SCAN single point in VASP, and its Bader charges in critic2, 4 runs (170 atoms): 614 to 884 s each on 16 vCPUs (AMD EPYC, Intel Xeon).", "r²SCAN single points without a core hole and with each, in VASP, from a semilocal warm-up, 4 runs (170 atoms): 930 to 1,488 s each on 16 vCPUs (AMD EPYC).", "HSE06 single point without a core hole, in VASP, from a semilocal warm-up, 4 runs (170 atoms): 2,080 to 2,979 s each on 16 vCPUs (AMD EPYC, Intel Xeon).", "HSE06 single point with a core hole, in VASP, from a semilocal warm-up, 8 runs (170 atoms): 2,443 to 3,415 s each on 16 vCPUs (AMD EPYC, Intel Xeon).", "PBEsol single points without a core hole and with each, in VASP, from a semilocal warm-up, 4 runs (170 atoms): 570 to 1,758 s each on 16 vCPUs (AMD EPYC).", "PBEsol single point without a core hole, in VASP, from a semilocal warm-up (170 atoms): 371 s on 16 vCPUs (AMD EPYC)."]}